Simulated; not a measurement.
{"formula": "CrGeOS", "space_group": "Imm2", "property": "magnetic ground state among collinear orders", "method": {"name": "r²SCAN+rVV10", "program": "dft", "known_error": "On metals of V to Ni other than oxides and halides in our tests, it told rightly whether a magnet has a net moment or is an antiferromagnet in 82 of 96, made strong magnets' net moments 14% too large on average, and gave moments to 13 of 22 that have no magnetic order. Its competing phases and elements may have used any of our builds. Put on one zero, their energies agreed within 0.13 meV per atom in nine of ten, but about one magnetic run in fifty ended in another state."}, "notes": ["The moments are spins alone, and a site's is that within a sphere whose radius is about 0.4 of its atom's shortest bond.", "Plain r²SCAN's moments in the antiferromagnetic metals that we tested were about right where the measured ones are large, but 1 to 2 μB too high where those are about 2 μB or less. Plain r²SCAN also gives moments, small or large, to many metals that have no magnetic order.", "Without a U, r²SCAN+rVV10 can turn an insulating sulfide or selenide with moments into a metal, as r²SCAN did GaV₄S₈ in our tests, though most such metals had no gap in HSE06 either."], "caution": "Some of these results are doubtful; see the notes after them.", "values": {"magnetic_order": "antiferromagnetic", "kind_of_order_is_decided_in_this_method": true, "net_moment_μB_per_formula_unit": 0.0, "site_moments_μB": {"Cr": [2.53, -2.53]}, "list_of_orders": [{"order": "the ground state's order (spins opposed in all of the Cr–Cr pairs at 3.12 Å, all at 3.15 Å, none at 4.43 Å and half at 7.21 Å)", "energy_meV_per_magnetic_atom": -125}, {"order": "parallel spins", "energy_meV_per_magnetic_atom": 0}, {"order": "spins opposed in none of the Cr–Cr pairs at 3.12 Å, none at 3.15 Å, none at 4.43 Å and all at 7.21 Å", "energy_meV_per_magnetic_atom": 4.9}, {"order": "spins opposed in none of the Cr–Cr pairs at 3.12 Å, all at 3.15 Å, all at 4.43 Å and half at 7.21 Å", "energy_meV_per_magnetic_atom": 68}]}, "structure": {"cell": {"a": 3.123, "b": 3.148, "c": 13.726}, "sites": [["Cr", "2a", 0, 0, 0], ["Ge", "2b", 0, 0.5, 0.2734], ["O", "2a", 0, 0, 0.858], ["S", "2a", 0, 0, 0.5555]], "relaxed_in": "r²SCAN+rVV10", "starting_structure": "a calculated one from the Alexandria database"}, "ground_state": {"method": "r²SCAN+rVV10", "program": "dft", "energy_above_hull_meV_per_atom": 459}, "notes_on_the_results": {"notes": ["By their coarse meshes of k-points, the list's energies can be several meV off.", "Another structure of this formula, one from Alexandria in space group Cm, lies 73 meV per atom below the crystal.", "Spins are opposed in all of the Cr–Cr pairs at 3.12 Å and in all at 3.15 Å. The spins form alternating (110) layers, 2.2 Å apart. The pairs that S bridges at over 140° are Cr–S–Cr at 4.43 Å (142°), all parallel.", "This is the lowest state found from 13 collinear starts. The list's distances and energies, per Cr, are from rougher runs with fewer k-points, on one structure close to the final one. With the two compared states relaxed and with the full k-points, this state lies 81 meV per Cr below parallel spins. The list leaves out further states, from +109 up."]}}